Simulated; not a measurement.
{"title": "NH₃ breaking the Ge–Ge dimer bond of (*Ge)₂(*GeH)GeH, on Ge(100)-(2×1), with one H on each dimer atom", "sort": "cleavage of a dimer bond", "process": "chemical etching, by neutral molecules or atoms in a vacuum, with no ions, light or solvent", "equation": "(*Ge)₂(*GeH)GeH + NH₃(g) → (*Ge)₂GeH(NH₂) + *GeH₂", "notation": "A star marks an atom that is bound to the rest of the solid, a dot a dangling bond, and (g) one molecule or atom in the gas.", "surface": "Ge(100)-(2×1), with one H on each dimer atom.", "molecules": ["NH₃, ammonia"], "series": [{"series": "A molecule breaks one of a surface atom's bonds (the proton's relay: none; the surface: Ge(100)-(2×1), with one H on each dimer atom; the site: 1; the bond: to *GeH (a dimer bond); the atom's end groups: H; the atom's bonds to the solid: 3)", "what_changes": "the etchant", "here": "NH₃"}, {"series": "A molecule breaks one of a surface atom's bonds (the etchant: NH₃; the proton's relay: none; the surface: Ge(100)-(2×1), with one H on each dimer atom; the site: 1; the atom's end groups: H; the atom's bonds to the solid: 3; the kind of bond: one to the solid)", "what_changes": "the bond", "here": "to *GeH (a dimer bond)"}, {"series": "A molecule breaks one of a surface atom's bonds (the etchant: NH₃; the proton's relay: none; the atom's end groups: H; the atom's bonds to the solid: 3; the kind of bond: one to the solid)", "what_changes": "the surface and its site, and where an atom has unlike bonds the one that breaks", "here": "Ge(100)-(2×1), with one H on each dimer atom; site 1; (*Ge)₂(*GeH)GeH; bond to *GeH (a dimer bond)"}], "method": {"slab": "The slab was cut from the bulk crystal, with 7 atomic layers and an H-capped back. The lowest 2 layers and their H are held. For this record DFT relaxed all but the 32 held atoms of the slab's 80 (Ge₅₆H₂₄), in a periodic cell of 11.31 by 11.31 Å at 90° (1.28 nm²) that is 27.5 Å high. The cell's sides and the held atoms' places were set beforehand, with our DFT code, another plane-wave PAW code.", "dft": "Plane-wave PAW DFT in VASP 6.6.1, with a cutoff of 500 eV, a 2×2 mesh of k-points shifted from Γ by 0.5 and 0.5 of a step, Gaussian smearing of 0.01 eV and a dipole correction. Each gas is one molecule in a box, at the same cutoff. The PAW datasets are VASP's Ge_GW, Ge_d, H_GW and N_GW_new, whose projectors are applied in real space on slabs. Of an element's two, the one with the d shell as valence is for its atoms in the bonds that the search named, those that leave, those bound to N, O or F before the step, and a gas's. Structures were converged on r²SCAN+rVV10's own forces, to 0.03 eV/Å unless a doubt says otherwise, by our optimiser, in which a learned potential only chooses the next point. Each energy is then a single point from a fresh start, with its total moment held at a whole number. Where a closed shell on a slab had orbitals that polarise easily, or a narrow gap, a start with opposed moments was tried too, and a triplet if that won, if the gap was narrow or, in r²SCAN+rVV10, if one atom had filled and empty levels close together. A molecule with a small gap was tried at other total moments. Other methods began from r²SCAN+rVV10's moments, and on a slab kept an open shell's total. The lowest state is given, and that search can miss a lower one. The values in HSE06-D3(BJ), rev-vdW-DF2 and RPBE are such single points on r²SCAN+rVV10's structures, and not those methods' own minima or saddles. RPBE has no dispersion term, so can put a state that dispersion binds, as it does a large adsorbed molecule, far too high. Short launches in RPBE start each run, seed its spins, and print the charges of r²SCAN+rVV10's orbitals, which they then hold still. Their energies and forces, of which VASP can warn, aren't used. HSE06's exact exchange is on VASP's coarser grid (PRECFOCK = Fast), which by an estimate puts about 1% of such cases off by 0.02 to 0.05 eV, or over 10% of a small value.", "search": "Paths were searched with the potential PET-MAD (PET-MAD-S 1.6, learned from r²SCAN without spin), with D3(BJ) added. From 1 choice of reacting atoms it relaxed 100 poses with the bonds half made, tried to climb from 6 of them to saddles, and drove the bonds from 10 other starts, and found 16 paths, repeats included. 4 of the lowest paths were then tried in DFT. The record gives one that runs downhill from the gas if there is one, and otherwise the lowest, preferring those without side reactions. Each saddle has a negative curvature in DFT, and was followed down on both sides. A lower path, or another reaction altogether, may exist. Any barrier between the gas and the path's start wasn't searched for in DFT. Beside those counts, a second search from 24 new starts, with another learned potential, offered DFT two further paths. The lowest product was also sought by a second search, from new starts. DFT also relaxed an adsorbed form that an earlier search had met on this surface, for this step or another. That gave the adsorbed complex.", "clusters": "A value “on a cluster” is the slab's in HSE06-D3(BJ), plus the named method's less HSE06-D3(BJ)'s on H17Ge9N, which is cut from each structure around the reacting atoms, with H on its 12 cut bonds. A gas is its own cluster. Those runs are PySCF's, all-electron and scalar-relativistic (X2C), with density fitting and no counterpoise correction. The functionals are in x2c-TZVPPall with added diffuse functions, and the VV10 and rVV10 terms are evaluated on densities that were converged without them. Whatever the cluster leaves out, such as most of a molecule's binding by dispersion, stays the hybrid's. As a test of the cut, the change from r²SCAN+rVV10 to HSE06-D3(BJ) in the reaction energy differs by 0.03 eV between cluster and slab, or 7% of that value. In six steps of deposition, ωB97M-V's values on a cluster lay a mean 0.07 eV (6%) from its values on the whole slab in our DFT code, mostly binding more, and 0.19 eV (25%) for one adsorption.", "zero_point_terms": "They are harmonic, from the vibrations of 12 atoms at and around the reacting bonds, with all the others held. DFT's are from central differences of 0.03 Å, which soften the turning of an X–H, so that a free H₂'s or HF's reads up to about 200i cm⁻¹. "}, "known_errors": ["Where 17 saddles from the same search were set against experiments, mostly for small molecules on silicon and metals, r²SCAN+rVV10's energy from the gas was off by 0.38 eV on average (70% of their mean size), and too low in 16. Against seven measured activation energies of eliminations from silanes, halodisilanes and germanes in the gas, r²SCAN+rVV10 with zero-point terms was off by 0.18 eV on average (8%), and missed our mark on the changes between like reactions (0.28 eV off, or about 100% of their mean size). On those molecules ωB97M-V (7%) and CCSD(T) (5%) met our marks. The highest step of one atom's removal didn't predict the measured activation energies of eight whole etches of Si and SiO₂, and missed our mark. Three of those, all by halogens or their atoms, had a stage for which no path to a stable product was found, and the other five were off by 0.8 eV on average (about 80%). These checks, and any counts of repeated searches, are from calculations in our DFT code, another code. The quickest 26 of 28 steps that were searched afresh in both codes had the same sort of outcome, though in one a search found only a part of the path. Their r²SCAN+rVV10 barriers and other energies differed by a mean 0.018 eV (under 2%), and by at most 0.05 eV but for two reaction energies (0.13 and 0.28 eV), whose searches probably found different products. The other 2 weren't compared.", "In a random 44 steps with a whole barrier, a harder search from another seed moved that by a mean 0.04 eV (3%), and lowered no highest saddle by over 0.05 eV, but in two it found only a barrier 0.3 or 0.5 eV (5 or 48%) higher. Of eight with a partial or stray path, it lowered one by 1.05 eV (75% of those barriers' mean). Of 11 with no barrier, it gave a saddle in one. ", "Energies are electronic ones, extrapolated to no smearing, with no zero-point, thermal or entropy terms and no spin–orbit coupling. They hold for this slab and coverage, and the slab's size wasn't varied for this case."], "reacting_bonds": {"mechanism_searched": "The reacting Ge atom gains NH₂, and the Ge atom from which it parts gains H.", "site_and_mechanism": "directly", "bonds_to_form": ["Ge49–N81", "Ge52–H82"], "bonds_to_break": ["N81–H82", "Ge49–Ge52"]}, "outcome": "Two saddles were found on the path.", "values": [{"quantity": "barrier", "definition": "The energy of saddle 1 less that of the adsorbed complex. It's the path's largest rise from a minimum to a later saddle. The path itself starts 0.04 eV above the latter, and no barrier between those two was calculated.", "eV": {"r²SCAN+rVV10": 1.08, "HSE06-D3(BJ)": 1.11, "rev-vdW-DF2": 0.94, "RPBE": 0.99, "ωB97M-V on a cluster": null}, "agreement": "The slab's 3 methods with dispersion span 0.17 eV, or 16% of r²SCAN+rVV10's value.", "zero_point_term_to_add_eV": {"r²SCAN+rVV10": 0.04}}, {"quantity": "saddle's energy from the gas", "definition": "The energy of saddle 1 less that of the reactants apart. It's negative where the saddle lies below the gas's level.", "eV": {"r²SCAN+rVV10": 0.81, "HSE06-D3(BJ)": 0.84, "rev-vdW-DF2": 0.68, "RPBE": 1.11, "ωB97M-V on a cluster": 0.95}, "agreement": "The slab's 3 methods with dispersion agree on the sign, and span 0.16 eV, or 20% of r²SCAN+rVV10's value. RPBE, without dispersion, has the same sign as r²SCAN+rVV10.", "zero_point_term_to_add_eV": {"r²SCAN+rVV10": 0.07}}, {"quantity": "reverse barrier", "definition": "The energy of saddle 1 less that of the path's end. It's the largest such rise on the way back from the path's end.", "eV": {"r²SCAN+rVV10": 0.47, "HSE06-D3(BJ)": 0.5, "rev-vdW-DF2": 0.32, "RPBE": 0.32, "ωB97M-V on a cluster": 0.67}, "agreement": "The slab's 3 methods with dispersion span 0.18 eV, or 38% of r²SCAN+rVV10's value.", "zero_point_term_to_add_eV": {"r²SCAN+rVV10": 0.12}}, {"quantity": "largest rise", "definition": "Each method's own largest rise from one state to a later one, between the reactants and the products, among the states that it calculated. In r²SCAN+rVV10 it's from the adsorbed complex to saddle 1.", "eV": {"r²SCAN+rVV10": 1.08, "HSE06-D3(BJ)": 1.11, "rev-vdW-DF2": 0.94, "RPBE": 1.11, "ωB97M-V on a cluster": null}, "agreement": "The slab's 3 methods with dispersion span 0.17 eV, or 16% of r²SCAN+rVV10's value.", "zero_point_term_to_add_eV": {"r²SCAN+rVV10": 0.04}}, {"quantity": "adsorption energy", "definition": "The energy of the adsorbed complex less that of the reactants apart. It's negative where the gas binds, before it reacts. Only places near the reacting sites were searched.", "eV": {"r²SCAN+rVV10": -0.27, "HSE06-D3(BJ)": -0.27, "rev-vdW-DF2": -0.26, "RPBE": 0.12, "ωB97M-V on a cluster": null}, "agreement": "The slab's 3 methods with dispersion agree on the sign, and span 0.01 eV, or 4% of r²SCAN+rVV10's value. RPBE, without dispersion, has the opposite sign to r²SCAN+rVV10.", "zero_point_term_to_add_eV": {"r²SCAN+rVV10": 0.04}}, {"quantity": "reaction energy", "definition": "The energy of the path's end less that of the reactants apart. It's negative where the step releases energy. The product is the minimum in which this path ends, and may not be the lowest.", "eV": {"r²SCAN+rVV10": 0.34, "HSE06-D3(BJ)": 0.34, "rev-vdW-DF2": 0.37, "RPBE": 0.79, "ωB97M-V on a cluster": 0.27}, "agreement": "The slab's 3 methods with dispersion agree on the sign, and span 0.03 eV, or 9% of r²SCAN+rVV10's value. RPBE, without dispersion, has the same sign as r²SCAN+rVV10.", "zero_point_term_to_add_eV": {"r²SCAN+rVV10": -0.05}}, {"quantity": "reaction energy to the lowest product found", "definition": "The same equation's energy, to the lowest product of a separate search over sites and conformers, which a learned potential proposed and DFT relaxed. No path to that product was calculated. This case's series take this value. Its route or site: directly. In it Ge49 is bonded to H73, N81, Ge41 and Ge42; Ge52 is bonded to H82, H76, Ge45 and Ge44; N81 is bonded to H83, H84 and Ge49; H82 is bonded to Ge52.", "eV": {"r²SCAN+rVV10": 0.28, "HSE06-D3(BJ)": 0.3, "rev-vdW-DF2": 0.3, "RPBE": 0.7}, "agreement": "The slab's 3 methods with dispersion agree on the sign, and span 0.02 eV, or 7% of r²SCAN+rVV10's value. RPBE, without dispersion, has the same sign as r²SCAN+rVV10."}], "rate_constants": {"about": "log₁₀ of rates in s⁻¹ over one saddle at one site, by harmonic transition-state theory. Each takes its method's energies, and r²SCAN+rVV10's quantum vibrations of the atoms that the zero-point terms cover, with those under 50 cm⁻¹ raised to that. The spread is that of the methods with dispersion. It isn't the whole error, since tunnelling, other paths, anharmonic motion and the other atoms' entropy are left out. None is given where a barrier is too low for the theory, or from a molecule that the method binds by under 3kT. They haven't been checked against measurements, and aren't rates of growth or etching.", "tables": [{"of": "From the gas over saddle 1. It's for a free site and an ideal gas at 1 Torr, and holds while adsorbed molecules mostly desorb again. None is given where they would mostly fill the site.", "rates": [{"celsius": 25, "log10_per_second": {"r²SCAN+rVV10": -11.6, "HSE06-D3(BJ)": -12.1, "rev-vdW-DF2": -9.5, "RPBE": -16.6, "ωB97M-V on a cluster": -13.9}, "spread_in_decades": 4.4}, {"celsius": 250, "log10_per_second": {"r²SCAN+rVV10": -5.2, "HSE06-D3(BJ)": -5.4, "rev-vdW-DF2": -3.9, "RPBE": -8.0, "ωB97M-V on a cluster": -6.5}, "spread_in_decades": 2.6}, {"celsius": 600, "log10_per_second": {"r²SCAN+rVV10": -1.6, "HSE06-D3(BJ)": -1.8, "rev-vdW-DF2": -0.9, "RPBE": -3.3, "ωB97M-V on a cluster": -2.4}, "spread_in_decades": 1.5}]}, {"of": "From the adsorbed complex over saddle 1. The molecule can desorb instead, so this doesn't rank gases by how readily they react.", "rates": [{"celsius": 25, "log10_per_second": {"r²SCAN+rVV10": -6.7, "HSE06-D3(BJ)": -7.3, "rev-vdW-DF2": -4.4, "RPBE": null}, "spread_in_decades": 2.9}, {"celsius": 250, "log10_per_second": {"r²SCAN+rVV10": 1.2, "HSE06-D3(BJ)": 0.9, "rev-vdW-DF2": 2.6, "RPBE": null}, "spread_in_decades": 1.7}, {"celsius": 600, "log10_per_second": {"r²SCAN+rVV10": 5.4, "HSE06-D3(BJ)": 5.2, "rev-vdW-DF2": null, "RPBE": null}}]}, {"of": "Backwards from the path's end over saddle 1.", "rates": [{"celsius": 25, "log10_per_second": {"r²SCAN+rVV10": 2.6, "HSE06-D3(BJ)": 2.1, "rev-vdW-DF2": 5.2, "RPBE": 5.1, "ωB97M-V on a cluster": -0.8}, "spread_in_decades": 6.0}, {"celsius": 250, "log10_per_second": {"r²SCAN+rVV10": 6.9, "HSE06-D3(BJ)": 6.6, "rev-vdW-DF2": 8.4, "RPBE": 8.4, "ωB97M-V on a cluster": 5.0}, "spread_in_decades": 3.4}, {"celsius": 600, "log10_per_second": {"r²SCAN+rVV10": 9.2, "HSE06-D3(BJ)": 9.0, "rev-vdW-DF2": 10.1, "RPBE": 10.0, "ωB97M-V on a cluster": 8.0}, "spread_in_decades": 2.1}]}]}, "notes": ["ωB97M-V on a cluster gave no energy for the adsorbed complex. That calculation wasn't run."], "states": {"about": "All of these are r²SCAN+rVV10's, unless a key names another method. An atom's number is its place in the cell, and a bonded neighbour is any atom within about 1.3 times the sum of the covalent radii, which at a saddle can be a mere contact. Energies count from the surface before the step, with any arriving gas far away. An imaginary wavenumber is from DFT's curvature along a direction that the optimiser's model gave, so its size is roughly a lower limit. Stiff vibrations are the harmonic ones above 1300 cm⁻¹, of the atoms around the reacting bonds alone. A slab's gap and edges are those of the whole thin slab at its k-points, surface states and underside included, so they aren't the material's own. Those points omit Γ, so they can overstate even the slab's gap, and serve only to compare states. Where a molecule has no bound empty level, its LUMO is a state of its box. The dipole is the whole cell's, and is positive where its positive end is on top. Bader's charges are left out where their basins were doubtful, and on a slab with covalent bonds between like atoms, where their signs can mislead. Hirshfeld's are on another scale, and are usually several times smaller. ", "in_order": [{"state": "the surface before the step", "is": "a minimum", "lengths_Å": {"Ge49–Ge52": 2.5}, "stiff_vibrations_per_cm": [2048, 2055], "bonded_neighbours_Å": {"Ge49": "H73 1.54, Ge41 2.45, Ge42 2.45, Ge52 2.50", "Ge52": "H76 1.54, Ge44 2.45, Ge45 2.45, Ge49 2.50"}, "hirshfeld_charges_e": {"Ge49": 0.06, "Ge52": 0.06}, "gap_eV": {"r²SCAN+rVV10": 1.38, "HSE06-D3(BJ)": 1.74}, "band_edges_from_the_vacuum_eV": {"r²SCAN+rVV10": {"highest_filled": -4.92, "lowest_empty": -3.54}, "HSE06-D3(BJ)": {"highest_filled": -5.11, "lowest_empty": -3.37}}, "dipole_e_Å": -0.02}, {"state": "the arriving gas", "is": "a molecule of NH₃", "lengths_Å": {"N81–H82": 1.01}, "stiff_vibrations_per_cm": [1663, 1665, 3449, 3570, 3574], "bonded_neighbours_Å": {"N81": "H83 1.01, H82 1.01, H84 1.01", "H82": "N81 1.01"}, "hirshfeld_charges_e": {"N81": -0.3, "H82": 0.1}, "homo_lumo_gap_eV": {"r²SCAN+rVV10": 6.21, "HSE06-D3(BJ)": 6.75}}, {"state": "the adsorbed complex", "is": "a minimum off the path, the lowest that was found with the gas whole, which may lie at another site", "energy_eV": -0.27, "lengths_Å": {"N81–H82": 1.02, "N81–Ge41": 3.4, "H82–H78": 2.22}, "stiff_vibrations_per_cm": [1635, 1650, 2037, 2048, 3426, 3550, 3556], "bonded_neighbours_Å": {"Ge41": "Ge49 2.44, Ge56 2.45, Ge36 2.46, Ge33 2.48", "H78": "Ge54 1.55", "N81": "H83 1.02, H84 1.02, H82 1.02", "H82": "N81 1.02"}, "hirshfeld_charges_e": {"Ge41": 0.01, "H78": -0.06, "N81": -0.27, "H82": 0.09}, "gap_eV": {"r²SCAN+rVV10": 1.38, "HSE06-D3(BJ)": 1.74}, "dipole_e_Å": 0.14}, {"state": "the path's start", "is": "a minimum", "energy_eV": -0.23, "lengths_Å": {"Ge49–N81": 3.42, "Ge52–H82": 4.01, "N81–H82": 1.02, "Ge49–Ge52": 2.5}}, {"state": "saddle 1", "is": "a saddle", "energy_eV": 0.81, "lengths_Å": {"Ge49–N81": 2.15, "Ge52–H82": 2.87, "N81–H82": 1.02, "Ge49–Ge52": 3.1}, "angles_deg": {"H82–N81–Ge49": 108, "Ge52–Ge49–N81": 74, "N81–H82–Ge52": 102, "Ge49–Ge52–H82": 53}, "stiff_vibrations_per_cm": [1596, 1619, 1867, 1911, 3370, 3503, 3529], "bonded_neighbours_Å": {"Ge49": "H73 1.58, N81 2.15, Ge41 2.43, Ge42 2.46", "Ge52": "H76 1.57, Ge45 2.44, Ge44 2.45", "N81": "H83 1.02, H82 1.02, H84 1.02, Ge49 2.15", "H82": "N81 1.02"}, "hirshfeld_charges_e": {"Ge49": 0.14, "Ge52": -0.04, "N81": -0.15, "H82": 0.13}, "gap_eV": {"r²SCAN+rVV10": 1.4, "HSE06-D3(BJ)": 1.75}, "dipole_e_Å": 0.54}, {"state": "intermediate 1", "is": "a minimum", "energy_eV": 0.42, "lengths_Å": {"Ge49–N81": 2.02, "Ge52–H82": 2.25, "N81–H82": 1.07, "Ge49–Ge52": 4.1}}, {"state": "saddle 2", "is": "a saddle", "energy_eV": 0.67, "lengths_Å": {"Ge49–N81": 1.93, "Ge52–H82": 1.76, "N81–H82": 1.42, "Ge49–Ge52": 4.04}, "angles_deg": {"H82–N81–Ge49": 108, "Ge52–Ge49–N81": 50, "N81–H82–Ge52": 170, "Ge49–Ge52–H82": 32}, "imaginary_wavenumber_per_cm": 962, "stiff_vibrations_per_cm": [1541, 2004, 2032, 3423, 3520], "bonded_neighbours_Å": {"Ge49": "H73 1.55, N81 1.93, Ge41 2.44, Ge42 2.44", "Ge52": "H76 1.55, H82 1.76, Ge45 2.45, Ge44 2.45", "N81": "H84 1.02, H83 1.02, Ge49 1.93", "H82": "Ge52 1.76"}, "hirshfeld_charges_e": {"Ge49": 0.19, "Ge52": 0.02, "N81": -0.2, "H82": 0.0}, "gap_eV": {"r²SCAN+rVV10": 1.46, "HSE06-D3(BJ)": 1.83}, "dipole_e_Å": 0.29}, {"state": "the path's end", "is": "a minimum", "energy_eV": 0.34, "lengths_Å": {"Ge49–N81": 1.86, "Ge52–H82": 1.53, "N81–H82": 2.57, "Ge49–Ge52": 4.47}, "stiff_vibrations_per_cm": [1551, 1971, 2055, 2130, 3457, 3545], "bonded_neighbours_Å": {"Ge49": "H73 1.56, N81 1.86, Ge42 2.43, Ge41 2.44", "Ge52": "H82 1.53, H76 1.54, Ge45 2.43, Ge44 2.43", "N81": "H84 1.02, H83 1.02, Ge49 1.86", "H82": "Ge52 1.53"}, "hirshfeld_charges_e": {"Ge49": 0.19, "Ge52": 0.1, "N81": -0.3, "H82": -0.06}, "gap_eV": {"r²SCAN+rVV10": 1.49, "HSE06-D3(BJ)": 1.86}, "dipole_e_Å": 0.13}]}, "structures": {"about": "Positions in Å of the reacting groups and the atoms that hold them, with the vacuum along +z. The minima and saddles are r²SCAN+rVV10's. The slab is periodic in its plane, so two bonded atoms may be printed a cell apart.", "the path's start": "Ge41 4.32 4.17 14.05; Ge42 7.15 6.99 14.01; Ge44 6.99 1.51 14.05; Ge45 9.81 4.32 14.02; Ge49 6.19 5.14 15.30; Ge52 7.96 3.38 15.30; H73 5.83 5.58 16.73; H76 8.39 3.01 16.73; N81 5.62 2.92 17.83; H82 5.59 1.99 18.23; H83 6.42 3.40 18.24; H84 4.79 3.40 18.15", "saddle 1": "Ge41 4.27 4.13 13.96; Ge42 7.19 7.02 14.00; Ge44 7.06 1.54 14.08; Ge45 9.80 4.27 14.07; Ge49 5.70 5.57 15.31; Ge52 7.93 3.42 15.40; H73 4.73 6.64 15.92; H76 8.61 2.73 16.63; N81 5.72 4.81 17.32; H82 5.80 3.79 17.28; H83 6.55 5.15 17.81; H84 4.89 5.08 17.84", "saddle 2": "Ge41 4.26 4.16 14.00; Ge42 7.14 7.05 14.01; Ge44 7.07 1.50 14.06; Ge45 9.81 4.24 14.06; Ge49 5.48 5.82 15.30; Ge52 8.34 2.98 15.54; H73 4.48 6.83 15.90; H76 9.30 2.01 16.28; N81 6.29 5.01 16.85; H82 7.25 4.06 16.40; H83 6.76 5.69 17.44; H84 5.60 4.52 17.43", "the path's end": "Ge41 4.28 4.18 14.02; Ge42 7.13 7.03 14.03; Ge44 7.03 1.45 14.03; Ge45 9.86 4.28 14.03; Ge49 5.46 5.85 15.35; Ge52 8.63 2.69 15.39; H73 4.39 6.93 15.68; H76 9.67 1.64 15.84; N81 6.18 5.13 16.91; H82 7.99 3.32 16.63; H83 6.62 5.84 17.48; H84 5.46 4.69 17.48"}, "run_times": ["search for the step's paths with the learned potential PET-MAD and D3(BJ) (84 atoms): 2,523 s on 16 vCPUs (AMD EPYC).", "starts for a second search with the learned potential PET-MAD and D3(BJ) (84 atoms): 225 s on 8 vCPUs (AMD EPYC).", "searches for saddles and their ends with a learned potential, and not DFT (84 atoms): 76 s on one shared H100.", "single points on a second search's paths with the learned potential PET-MAD and D3(BJ) (84 atoms): 40 s on 4 vCPUs (AMD EPYC).", "search for the lowest product with the learned potential PET-MAD and D3(BJ) (84 atoms): 343 s on 16 vCPUs (AMD EPYC).", "first guesses at the step's saddles with the learned potential PET-MAD and D3(BJ) (84 atoms): 413 s on 16 vCPUs (AMD EPYC).", "relaxations with a learned potential, and not DFT (84 atoms): 34 s on one shared H100.", "checks of the proposed structures with the learned potential PET-MAD and D3(BJ) (84 atoms): 20 s on 8 vCPUs (AMD EPYC).", "single points of a molecule or a capped cluster in HSE06-D3(BJ), ωB97M-V, r²SCAN+rVV10, in a triple-zeta basis, in PySCF, 4 runs (23 to 27 atoms): 293 to 414 s each on 16 vCPUs (AMD EPYC).", "single points of a molecule or a capped cluster in HSE06-D3(BJ), ωB97M-V, r²SCAN+rVV10, in a triple-zeta basis, in PySCF (4 atoms): 16 s on 8 vCPUs (AMD EPYC)."]}